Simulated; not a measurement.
{"formula": "Cr4O3F9", "space_group": "P1", "property": "refractive index and optical absorption", "method": {"name": "r²SCAN+U by independent particles, moved to HSE06's gap, without excitons, local fields, phonons or spin–orbit coupling", "program": "dft", "known_error": "We have no test on magnets, and in our tests on 54 other crystals with direct gaps over 1.2 eV, it missed the refractive index measured below the gap by 3% on average."}, "notes": ["HSE06 can hold up moments and open a false gap in a compound that is really a metal, as many with one d electron or a mixed valence are.", "The onsets share the error of HSE06's gap. In our tests on 44 magnetic insulators of 3d metals, HSE06 missed the measured gap, mostly an edge of absorption, by 0.7 eV on average, and was usually too wide.", "Coordinates of k are in the reciprocal axes of the conventional cell.", "The remaining notes are on the crystal's structure and ground state.", "In our tests on five chlorides and bromides, the gap in r²SCAN with a U was up to 1.5 eV too narrow. We have tested no fluoride, whose gap may be several eV too narrow.", "r²SCAN+U can choose the wrong magnetic order, or give one to a crystal that really has none."], "caution": "Some of these results are doubtful; see the notes after them.", "structure": {"cell": {"a": 4.86, "b": 5.187, "c": 8.553, "alpha": 73.17, "beta": 89.48, "gamma": 62.45}, "sites": [["Cr", "1a", 0, 0, 0], ["Cr", "1a", 0.2131, 0.509, 0.7342], ["Cr", "1a", 0.5196, 0.9968, 0.4984], ["Cr", "1a", 0.7719, 0.519, 0.2398], ["O", "1a", 0.0933, 0.2598, 0.8213], ["O", "1a", 0.9428, 0.7658, 0.1816], ["O", "1a", 0.9575, 0.7583, 0.565], ["F", "1a", 0.0191, 0.2515, 0.1231], ["F", "1a", 0.0733, 0.2557, 0.4341], ["F", "1a", 0.4466, 0.7455, 0.6878], ["F", "1a", 0.4489, 0.7519, 0.0546], ["F", "1a", 0.5005, 0.2601, 0.6214], ["F", "1a", 0.5115, 0.7518, 0.3715], ["F", "1a", 0.5718, 0.2722, 0.9274], ["F", "1a", 0.5745, 0.2591, 0.3079], ["F", "1a", 0.9927, 0.7615, 0.8672]], "relaxed_in": "r²SCAN+U (U = 1 eV on Cr)", "starting_structure": "a calculated one from the Alexandria database"}, "values": {"refractive_index_at_long_wavelengths": 2.17, "electronic_permittivity": 4.89, "refractive_index_at_589_nm": 1.92, "refractive_index_at_589_nm_by_polarisation": {"at 45° from c": 1.31, "at 47° from c": 1.93, "at 13° from a": 2.55}, "birefringence_at_long_wavelengths": 1.001, "birefringence_at_589_nm": 1.234, "abbe_number": null, "onset_of_direct_absorption_at_1_per_μm_eV": 1.9, "onset_above_band_gap_eV": 0.05, "onset_of_direct_absorption_at_10_per_μm_eV": 1.94, "direct_absorption_at_589_nm_per_μm": 29, "efficiency_of_an_ideal_solar_cell_0.5_μm_thick_by_direct_absorption_percent": 24.0}, "ground_state": {"method": "r²SCAN+U", "program": "dft", "energy_above_hull_meV_per_atom": 86, "magnetic_order": "ferromagnetic", "kind_of_order_is_decided_in_this_method": false}, "notes_on_the_results": {"notes": ["Every transition is moved up by 1.32 eV, which makes the least direct gap 1.90 eV, as in HSE06. The band gap in HSE06 is 1.85 eV, and without phonons nothing is absorbed between the two.", "The transition across r²SCAN+U's least direct gap, at the zone-boundary point k = (0, 0.5, 0), is weak: its Kane energy 2|p|²/m is 0.12 eV, as a mean over polarisations. No transition at that point up to 3.0 eV higher has a mean Kane energy of 1 eV. But absorption is strong just above that gap, so the transition across the least direct gap doesn't describe the edge.", "The polarisations' onsets lie close together: their spread, from where one reaches 1 per μm to where all do, is 0.07 eV.", "Up to 9 eV, the mean ε₂, smoothed by 0.1 eV, has 5 peaks, of which the lowest in energy and the most prominent are 7.0 at 2.0 eV, 4.1 at 2.5 eV, 3.6 at 2.9 eV and 2.4 at 5.8 eV.", "Light of 589 nm lies above the direct gap, so the index there is the real part of a complex one, which we haven't tested and which can change fast with the wavelength. The mean index doesn't rise from 656 nm to 486, where it is 3.17 and 2.34, so it has no Abbe number.", "The mean indices, the absorption, its onsets and the efficiency are from n and k averaged over the three principal polarisations, whose permittivities are the eigenvalues of the complex tensor. The electronic permittivity is the mean of those eigenvalues in the static limit, and so needn't be the mean index squared. At 589 nm the three polarisations have indices of 1.32, 1.92 and 2.52, and coefficients 4πk/λ of 80, 3.3 and 3.2 per μm. The principal polarisations aren't all linear here, so their indices differ from those of linear ones, which give the birefringence. Where the polarisations differ much, a real film or powder can be far from their mean, depending on its grains' size and orientation. For the first polarisation, ε₁ is negative, and a flat face would reflect 73% of the light, so the coefficient says how fast light dies away inside the crystal, and not how much of a beam is absorbed. Strong transitions at lower photon energies push at least one polarisation's ε₁ near or below zero there. Local fields and those transitions' lifetimes would move and weaken that resonance, so the values at this wavelength are only rough.", "Sunlight (AM1.5G) offers 18.3 mA/cm² above the band gap of 1.85 eV, of which a film 500 nm thick on a mirror, with no reflection at its front, absorbs 16.9 by direct transitions. With only the radiative loss of a perfect absorber with that gap, a film's efficiency would be 24.0%. That is as uncertain as the absorption near the edge.", "The shift exceeds the gap that it corrects, so the strength of the absorption near the edge is uncertain. Where that absorption is strong, the index is uncertain too, even at long wavelengths. In a magnet one shift for all transitions is crude, and those within an ion's own shell, which colour many such crystals, are missing.", "The remaining notes are on the crystal's structure and ground state.", "The magnetic order is undecided, since the lowest states are too close to rank with confidence."]}, "run_times": {"this_property": ["HSE06 single point with band energies (16 atoms, 48 k-points, bands at 8 k-points, spin-polarised): 91 s on 16 vCPUs (AMD EPYC).", "r²SCAN+U single point with independent-particle optics (16 atoms, 224 k-points, 136 bands, k·p interpolation between the k-points, spin-polarised): 1.9 min on 16 vCPUs (AMD EPYC).", "r²SCAN+U single point with independent-particle optics (16 atoms, 224 k-points, 1 k-point for the optics, 41 empty bands, spin-polarised): 2.2 min on 16 vCPUs (AMD EPYC).", "Together these used 90 vCPU-minutes."]}}